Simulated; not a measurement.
{"formula": "SmSF", "space_group": "P4/nmm", "property": "Bader charges", "method": {"name": "r²SCAN, with Bader's analysis of the density", "program": "our DFT code", "known_error": "In our tests on ten compounds of lanthanides with 4f in the core, our DFT code's charge on the lanthanide was 0.03 to 0.08 e higher than VASP's, and no other element's differed by more."}, "notes": ["A Bader charge is not an oxidation state: in a salt it's usually smaller, and in an alloy it also counts how the atoms share the space.", "Our own script averages the atoms' charges, and gives any maximum of the density on a bond between two like atoms of a non-metal or metalloid to those atoms.", "The remaining notes are on the crystal's structure and ground state.", "Sm is calculated as trivalent, with its 4f electrons held in the core, so their moment and levels are left out. Its PAW file is pslibrary's, regenerated with an added f projector that was set by agreement with VASP.", "The gap in r²SCAN is typically 20 to 30% too narrow, by our tests."], "structure": {"origin_choice": 2, "cell": {"a": 3.875, "c": 6.878}, "sites": [["Sm", "2c", 0.25, 0.25, 0.2274], ["S", "2c", 0.25, 0.25, 0.6473], ["F", "2a", 0.75, 0.25, 0]], "relaxed_in": "r²SCAN", "starting_structure": "a measured one from the Crystallography Open Database"}, "values": {"mean_charges_e": {"Sm": 2.12, "S": -1.28, "F": -0.84}, "mean_basin_volumes_Å3": {"Sm": 15.7, "S": 24.5, "F": 11.5}}, "ground_state": {"method": "r²SCAN", "program": "our DFT code", "energy_above_hull_meV_per_atom": 0, "magnetic_order_without_4f_moments": "none"}, "run_times": {"this_property": ["Our DFT code, r²SCAN single point with Bader charges (6 atoms, 384 k-points): 8 s on 4 vCPUs (AMD EPYC)."]}}